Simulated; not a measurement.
{"material": "amorphous Y₀.₇P₀.₃O₁.₈ on GaN", "family": "amorphous insulators on GaN and silicon carbide", "design": {"channel": "GaN", "host": "Y", "guest": "P", "share": 0.3, "nitrogen": 0}, "what": "one periodic stack of amorphous Y₀.₇P₀.₃O₁.₈ and GaN(0001), with two interfaces", "formula": "Ga120Y28H18N120O81P12", "method": "Quenched from the melt with the learned potential PET-MAD, and partly relaxed in r²SCAN with the channel's inner planes held. The barriers use this stack's line-up, HSE06 edges for the channel, and dielectric-dependent PBE0 edges for the vibrating glass. The channel is two mirrored halves, whose backs are capped with hydrogen and face each other across a gap.", "check_against_measurements": {"summary": "Barriers for holes were compared with 18 photoemission values from three groups, mostly of simple oxides on GaN. A change of insulator within one group's values was 0.63 eV off, against 1.03 eV for predicting no change, but among the metal oxides alone it was hardly better than predicting no change. Barriers for electrons failed the same check (1.6 eV off, no better than no change), and oxynitrides, the interface's own dipole and the other properties are unchecked.", "properties": {"barrier for holes": {"bar": "missed, with an error in a change of 0.63 eV, where 0.5 was allowed and predicting no change gives 1.03", "least_change_taken_as_resolved": "0.65 eV"}}, "failed": {"barrier for electrons": "an error in a change of 1.63 eV, against a bar of 0.50 and 1.60 for predicting no change"}}, "known_limit": "Against 12 measured cases on GaN and SiC, ten of this method's conduction edges were within about 0.8 eV, as often high as low. MgO's was about 3 eV too low, and that of an oxide of Al and Ti 1.5 eV too high. So a change in the barrier for electrons between insulators was no better than predicting none.", "caveats": ["By our own rule, a cell is partly crystallised if its cations' strongest Bragg peak is over half a perfect crystal's. Glassy ones have 0.15 to 0.4 of it, and some lie between.", "The hybrid's gaps of these glasses can miss those of real films by about 2 eV either way. Silica's is 9.9 eV against a measured 8.9 (Afanas'ev and Stesmans, 2000), and MgO's barriers on GaN are 2.3 eV for holes and 0.1 for electrons, against a measured 1.2 and 2.8 (Supardan and colleagues, 2019)."], "quench_ps": 13.8, "partly_crystallised": false, "strongest_bragg_peak_of_the_cations": 0.245, "barriers_ev": {"electrons": 2.986, "holes": 0.919}, "r2scan_gap_at_one_k_point_ev": 1.867, "largest_force_left_ev_angstrom": 0.09, "structure_from_learned_potential": {"lattice_angstrom": [[9.567, 5.524, 0.0], [-9.567, 5.524, 0.0], [0.0, 0.0, 47.377]], "sites_fractional": [["Ga", 0.9973, 0.5035, 0.5929], ["Ga", 0.1659, 0.8325, 0.5934], ["Ga", 0.0042, 0.9969, 0.5943], ["Ga", 0.1551, 0.3255, 0.5931], ["Ga", 0.3304, 0.663, 0.5865], ["Ga", 0.3362, 0.1682, 0.5927], ["Ga", 0.4929, 0.4972, 0.5937], ["Ga", 0.6625, 0.8301, 0.5902], ["Ga", 0.4956, 0.9944, 0.5896], ["Ga", 0.661, 0.3352, 0.5911], ["Ga", 0.8307, 0.6704, 0.5911], ["Ga", 0.8309, 0.1699, 0.5934], ["N", 0.1637, 0.6665, 0.5779], ["N", 0.3317, 0.9984, 0.5785], ["N", 0.1654, 0.1652, 0.5796], ["N", 0.3226, 0.491, 0.5784], ["N", 0.5001, 0.8322, 0.5764], ["N", 0.4966, 0.3347, 0.5777], ["N", 0.66, 0.6643, 0.5782], ["N", 0.8336, 0.0008, 0.5812], ["N", 0.6634, 0.1649, 0.5795], ["N", 0.8308, 0.5015, 0.5786], ["N", 0.0011, 0.8324, 0.5783], ["N", 0.9945, 0.3347, 0.5791], ["Ga", 0.1649, 0.6669, 0.537], ["Ga", 0.3323, 0.9998, 0.5374], ["Ga", 0.1667, 0.1665, 0.5381], ["Ga", 0.332, 0.4971, 0.5372], ["Ga", 0.5007, 0.8338, 0.5358], ["Ga", 0.4993, 0.3335, 0.5373], ["Ga", 0.6654, 0.6654, 0.5372], ["Ga", 0.8345, 0.0007, 0.5382], ["Ga", 0.6669, 0.167, 0.5375], ["Ga", 0.8334, 0.5004, 0.5375], ["Ga", 0.0006, 0.8335, 0.5375], ["Ga", 0.9999, 0.3342, 0.5377], ["N", 0.0, 0.5, 0.5239], ["N", 0.1667, 0.8333, 0.5239], ["N", 0.0, 0.0, 0.5239], ["N", 0.1667, 0.3333, 0.5239], ["N", 0.3333, 0.6667, 0.5239], ["N", 0.3333, 0.1667, 0.5239], ["N", 0.5, 0.5, 0.5239], ["N", 0.6667, 0.8333, 0.5239], ["N", 0.5, 0.0, 0.5239], ["N", 0.6667, 0.3333, 0.5239], ["N", 0.8333, 0.6667, 0.5239], ["N", 0.8333, 0.1667, 0.5239], ["Ga", 0.0, 0.5, 0.4826], ["Ga", 0.1667, 0.8333, 0.4826], ["Ga", 0.0, 0.0, 0.4826], ["Ga", 0.1667, 0.3333, 0.4826], ["Ga", 0.3333, 0.6667, 0.4826], ["Ga", 0.3333, 0.1667, 0.4826], ["Ga", 0.5, 0.5, 0.4826], ["Ga", 0.6667, 0.8333, 0.4826], ["Ga", 0.5, 0.0, 0.4826], ["Ga", 0.6667, 0.3333, 0.4826], ["Ga", 0.8333, 0.6667, 0.4826], ["Ga", 0.8333, 0.1667, 0.4826], ["N", 0.1667, 0.6667, 0.4691], ["N", 0.3333, 1.0, 0.4691], ["N", 0.1667, 0.1667, 0.4691], ["N", 0.3333, 0.5, 0.4691], ["N", 0.5, 0.8333, 0.4691], ["N", 0.5, 0.3333, 0.4691], ["N", 0.6667, 0.6667, 0.4691], ["N", 0.8333, 1.0, 0.4691], ["N", 0.6667, 0.1667, 0.4691], ["N", 0.8333, 0.5, 0.4691], ["N", 0.0, 0.8333, 0.4691], ["N", 1.0, 0.3333, 0.4691], ["Ga", 0.1667, 0.6667, 0.4278], ["Ga", 0.3333, 1.0, 0.4278], ["Ga", 0.1667, 0.1667, 0.4278], ["Ga", 0.3333, 0.5, 0.4278], ["Ga", 0.5, 0.8333, 0.4278], ["Ga", 0.5, 0.3333, 0.4278], ["Ga", 0.6667, 0.6667, 0.4278], ["Ga", 0.8333, 1.0, 0.4278], ["Ga", 0.6667, 0.1667, 0.4278], ["Ga", 0.8333, 0.5, 0.4278], ["Ga", 0.0, 0.8333, 0.4278], ["Ga", 1.0, 0.3333, 0.4278], ["N", 0.0, 0.5, 0.4142], ["N", 0.1667, 0.8333, 0.4142], ["N", 0.0, 0.0, 0.4142], ["N", 0.1667, 0.3333, 0.4142], ["N", 0.3333, 0.6667, 0.4142], ["N", 0.3333, 0.1667, 0.4142], ["N", 0.5, 0.5, 0.4142], ["N", 0.6667, 0.8333, 0.4142], ["N", 0.5, 0.0, 0.4142], ["N", 0.6667, 0.3333, 0.4142], ["N", 0.8333, 0.6667, 0.4142], ["N", 0.8333, 0.1667, 0.4142], ["Ga", 0.0, 0.5, 0.3729], ["Ga", 0.1667, 0.8333, 0.3729], ["Ga", 0.0, 0.0, 0.3729], ["Ga", 0.1667, 0.3333, 0.3729], ["Ga", 0.3333, 0.6667, 0.3729], ["Ga", 0.3333, 0.1667, 0.3729], ["Ga", 0.5, 0.5, 0.3729], ["Ga", 0.6667, 0.8333, 0.3729], ["Ga", 0.5, 0.0, 0.3729], ["Ga", 0.6667, 0.3333, 0.3729], ["Ga", 0.8333, 0.6667, 0.3729], ["Ga", 0.8333, 0.1667, 0.3729], ["N", 0.1667, 0.6667, 0.3594], ["N", 0.3333, 1.0, 0.3594], ["N", 0.1667, 0.1667, 0.3594], ["N", 0.3333, 0.5, 0.3594], ["N", 0.5, 0.8333, 0.3594], ["N", 0.5, 0.3333, 0.3594], ["N", 0.6667, 0.6667, 0.3594], ["N", 0.8333, 1.0, 0.3594], ["N", 0.6667, 0.1667, 0.3594], ["N", 0.8333, 0.5, 0.3594], ["N", 0.0, 0.8333, 0.3594], ["N", 1.0, 0.3333, 0.3594], ["H", 0.3333, 1.0, 0.3379], ["H", 0.1667, 0.1667, 0.3379], ["H", 0.3333, 0.5, 0.3379], ["H", 0.5, 0.8333, 0.3379], ["H", 0.6667, 0.6667, 0.3379], ["H", 0.6667, 0.1667, 0.3379], ["H", 0.8333, 0.5, 0.3379], ["H", 0.0, 0.8333, 0.3379], ["H", 1.0, 0.3333, 0.3379], ["Ga", 0.0054, 0.4991, 0.0007], ["Ga", 0.1709, 0.8322, 0.0014], ["Ga", 0.0028, 0.9969, 0.0009], ["Ga", 0.167, 0.3261, 0.0011], ["Ga", 0.3352, 0.6671, 0.9994], ["Ga", 0.3387, 0.168, 0.0023], ["Ga", 0.5059, 0.5172, 0.0023], ["Ga", 0.6565, 0.8076, 0.9999], ["Ga", 0.5093, 0.9962, 0.9983], ["Ga", 0.6689, 0.3376, 0.9983], ["Ga", 0.8426, 0.6676, 0.0013], ["Ga", 0.8345, 0.1658, 0.9964], ["N", 0.1702, 0.666, 0.0147], ["N", 0.3414, 0.9997, 0.0124], ["N", 0.1675, 0.1626, 0.015], ["N", 0.3289, 0.4975, 0.013], ["N", 0.5016, 0.8279, 0.0137], ["N", 0.5019, 0.3413, 0.0129], ["N", 0.6788, 0.6641, 0.0174], ["N", 0.8281, 0.991, 0.0098], ["N", 0.6702, 0.169, 0.0123], ["N", 0.8392, 0.4983, 0.0133], ["N", 0.0078, 0.836, 0.0145], ["N", 0.0017, 0.329, 0.0128], ["Ga", 0.1672, 0.6663, 0.0553], ["Ga", 0.335, 0.9995, 0.0545], ["Ga", 0.1666, 0.1661, 0.0557], ["Ga", 0.3323, 0.4999, 0.0549], ["Ga", 0.5, 0.8329, 0.0547], ["Ga", 0.5015, 0.3351, 0.0546], ["Ga", 0.6685, 0.6671, 0.0568], ["Ga", 0.8319, 0.9989, 0.0534], ["Ga", 0.6674, 0.1673, 0.0537], ["Ga", 0.8337, 0.4995, 0.0546], ["Ga", 0.0008, 0.8335, 0.0553], ["Ga", 0.9995, 0.3324, 0.0544], ["N", 0.0, 0.5, 0.0683], ["N", 0.1667, 0.8333, 0.0683], ["N", 0.0, 0.0, 0.0683], ["N", 0.1667, 0.3333, 0.0683], ["N", 0.3333, 0.6667, 0.0683], ["N", 0.3333, 0.1667, 0.0683], ["N", 0.5, 0.5, 0.0683], ["N", 0.6667, 0.8333, 0.0683], ["N", 0.5, 0.0, 0.0683], ["N", 0.6667, 0.3333, 0.0683], ["N", 0.8333, 0.6667, 0.0683], ["N", 0.8333, 0.1667, 0.0683], ["Ga", 0.0, 0.5, 0.1096], ["Ga", 0.1667, 0.8333, 0.1096], ["Ga", 0.0, 0.0, 0.1096], ["Ga", 0.1667, 0.3333, 0.1096], ["Ga", 0.3333, 0.6667, 0.1096], ["Ga", 0.3333, 0.1667, 0.1096], ["Ga", 0.5, 0.5, 0.1096], ["Ga", 0.6667, 0.8333, 0.1096], ["Ga", 0.5, 0.0, 0.1096], ["Ga", 0.6667, 0.3333, 0.1096], ["Ga", 0.8333, 0.6667, 0.1096], ["Ga", 0.8333, 0.1667, 0.1096], ["N", 0.1667, 0.6667, 0.1231], ["N", 0.3333, 1.0, 0.1231], ["N", 0.1667, 0.1667, 0.1231], ["N", 0.3333, 0.5, 0.1231], ["N", 0.5, 0.8333, 0.1231], ["N", 0.5, 0.3333, 0.1231], ["N", 0.6667, 0.6667, 0.1231], ["N", 0.8333, 1.0, 0.1231], ["N", 0.6667, 0.1667, 0.1231], ["N", 0.8333, 0.5, 0.1231], ["N", 0.0, 0.8333, 0.1231], ["N", 1.0, 0.3333, 0.1231], ["Ga", 0.1667, 0.6667, 0.1645], ["Ga", 0.3333, 1.0, 0.1645], ["Ga", 0.1667, 0.1667, 0.1645], ["Ga", 0.3333, 0.5, 0.1645], ["Ga", 0.5, 0.8333, 0.1645], ["Ga", 0.5, 0.3333, 0.1645], ["Ga", 0.6667, 0.6667, 0.1645], ["Ga", 0.8333, 1.0, 0.1645], ["Ga", 0.6667, 0.1667, 0.1645], ["Ga", 0.8333, 0.5, 0.1645], ["Ga", 0.0, 0.8333, 0.1645], ["Ga", 1.0, 0.3333, 0.1645], ["N", 0.0, 0.5, 0.178], ["N", 0.1667, 0.8333, 0.178], ["N", 0.0, 0.0, 0.178], ["N", 0.1667, 0.3333, 0.178], ["N", 0.3333, 0.6667, 0.178], ["N", 0.3333, 0.1667, 0.178], ["N", 0.5, 0.5, 0.178], ["N", 0.6667, 0.8333, 0.178], ["N", 0.5, 0.0, 0.178], ["N", 0.6667, 0.3333, 0.178], ["N", 0.8333, 0.6667, 0.178], ["N", 0.8333, 0.1667, 0.178], ["Ga", 0.0, 0.5, 0.2193], ["Ga", 0.1667, 0.8333, 0.2193], ["Ga", 0.0, 0.0, 0.2193], ["Ga", 0.1667, 0.3333, 0.2193], ["Ga", 0.3333, 0.6667, 0.2193], ["Ga", 0.3333, 0.1667, 0.2193], ["Ga", 0.5, 0.5, 0.2193], ["Ga", 0.6667, 0.8333, 0.2193], ["Ga", 0.5, 0.0, 0.2193], ["Ga", 0.6667, 0.3333, 0.2193], ["Ga", 0.8333, 0.6667, 0.2193], ["Ga", 0.8333, 0.1667, 0.2193], ["N", 0.1667, 0.6667, 0.2328], ["N", 0.3333, 1.0, 0.2328], ["N", 0.1667, 0.1667, 0.2328], ["N", 0.3333, 0.5, 0.2328], ["N", 0.5, 0.8333, 0.2328], ["N", 0.5, 0.3333, 0.2328], ["N", 0.6667, 0.6667, 0.2328], ["N", 0.8333, 1.0, 0.2328], ["N", 0.6667, 0.1667, 0.2328], ["N", 0.8333, 0.5, 0.2328], ["N", 0.0, 0.8333, 0.2328], ["N", 1.0, 0.3333, 0.2328], ["H", 0.3333, 1.0, 0.2543], ["H", 0.1667, 0.1667, 0.2543], ["H", 0.3333, 0.5, 0.2543], ["H", 0.5, 0.8333, 0.2543], ["H", 0.6667, 0.6667, 0.2543], ["H", 0.6667, 0.1667, 0.2543], ["H", 0.8333, 0.5, 0.2543], ["H", 0.0, 0.8333, 0.2543], ["H", 1.0, 0.3333, 0.2543], ["P", 0.8323, 0.458, 0.8932], ["Y", 0.9661, 0.1544, 0.8063], ["O", 0.8349, 0.1572, 0.7235], ["O", 0.7279, 0.3454, 0.6831], ["P", 0.1858, 0.157, 0.95], ["Y", 0.8292, 0.8456, 0.6573], ["O", 0.3862, 0.559, 0.8052], ["O", 0.9765, 0.4696, 0.7514], ["O", 0.6393, 0.6567, 0.7832], ["Y", 0.4005, 0.3366, 0.6619], ["O", 0.423, 0.5242, 0.8639], ["Y", 0.7789, 0.0551, 0.8662], ["O", 0.306, 0.1828, 0.8519], ["O", 0.8207, 0.5681, 0.9107], ["O", 0.0038, 0.5319, 0.6315], ["O", 0.0542, 0.7761, 0.7338], ["O", 0.9164, 0.0846, 0.6689], ["O", 0.548, 0.6535, 0.9714], ["Y", 0.2362, 0.6159, 0.8112], ["O", 0.3636, 0.8846, 0.8598], ["P", 0.0979, 0.4496, 0.7602], ["O", 0.4134, 0.8456, 0.8094], ["O", 0.3153, 0.1648, 0.9633], ["O", 0.5484, 0.9841, 0.9612], ["O", 0.9923, 0.6136, 0.6903], ["O", 0.4922, 0.4294, 0.7063], ["O", 0.1569, 0.1397, 0.7948], ["O", 0.3572, 0.6931, 0.6254], ["O", 0.3974, 0.6725, 0.9004], ["Y", 0.552, 0.8235, 0.9287], ["O", 0.4234, 0.1554, 0.6836], ["O", 0.7578, 0.0168, 0.7891], ["O", 0.221, 0.1178, 0.73], ["O", 0.0777, 0.7584, 0.8299], ["P", 0.6392, 0.5602, 0.7114], ["O", 0.8723, 0.2394, 0.8386], ["O", 0.8774, 0.5552, 0.8077], ["O", 0.9388, 0.5262, 0.8693], ["O", 0.0542, 0.5256, 0.9618], ["Y", 0.1995, 0.0121, 0.6605], ["O", 0.2405, 0.5968, 0.8576], ["O", 0.9997, 0.3352, 0.6752], ["Y", 0.4368, 0.2099, 0.7296], ["O", 0.9535, 0.9886, 0.7448], ["O", 0.6444, 0.0193, 0.9055], ["Y", 0.6387, 0.5403, 0.9402], ["O", 0.1659, 0.2817, 0.9611], ["O", 0.6543, 0.3487, 0.9604], ["O", 0.7234, 0.5136, 0.7303], ["O", 0.6348, 0.0393, 0.6899], ["Y", 0.1862, 0.6766, 0.6568], ["P", 0.4782, 0.9103, 0.839], ["P", 0.9315, 0.7118, 0.8171], ["O", 0.6175, 0.1575, 0.7351], ["O", 0.153, 0.6714, 0.9183], ["P", 0.9633, 0.2218, 0.6522], ["O", 0.8446, 0.6901, 0.9639], ["O", 0.8321, 0.1933, 0.6338], ["O", 0.5709, 0.4291, 0.8275], ["O", 0.0118, 0.97, 0.632], ["Y", 0.3737, 0.2258, 0.8053], ["O", 0.3738, 0.0725, 0.7741], ["O", 0.9475, 0.1197, 0.8973], ["Y", 0.0261, 0.2963, 0.9229], ["O", 0.0725, 0.3939, 0.7911], ["O", 0.9444, 0.7959, 0.7902], ["Y", 0.4286, 0.541, 0.7614], ["O", 0.3112, 0.6921, 0.9599], ["O", 0.0654, 0.8759, 0.8909], ["O", 0.9901, 0.8459, 0.687], ["O", 0.5056, 0.9577, 0.63], ["O", 0.6138, 0.9348, 0.7394], ["O", 0.2053, 0.4215, 0.8946], ["Y", 0.6963, 0.4845, 0.7773], ["P", 0.0583, 0.7691, 0.7024], ["O", 0.8656, 0.3614, 0.9114], ["Y", 0.7676, 0.3511, 0.8328], ["P", 0.3169, 0.5531, 0.8799], ["Y", 0.9272, 0.8229, 0.9277], ["O", 0.6626, 0.2811, 0.792], ["O", 0.4356, 0.784, 0.671], ["Y", 0.8854, 0.3768, 0.7104], ["O", 0.6572, 0.34, 0.6295], ["O", 0.2384, 0.591, 0.7621], ["P", 0.4859, 0.814, 0.6412], ["O", 0.9373, 0.0289, 0.8431], ["O", 0.0873, 0.2731, 0.6314], ["Y", 0.5755, 0.0599, 0.7822], ["O", 0.6892, 0.3538, 0.8786], ["O", 0.8225, 0.7105, 0.837], ["O", 0.1966, 0.2015, 0.6771], ["O", 0.3554, 0.1618, 0.6306], ["Y", 0.5864, 0.1608, 0.6588], ["O", 0.1216, 0.3564, 0.7394], ["O", 0.7128, 0.6208, 0.6831], ["Y", 0.1001, 0.073, 0.8726], ["Y", 0.6723, 0.1789, 0.9364], ["Y", 0.4779, 0.3546, 0.8725], ["Y", 0.0589, 0.1573, 0.7132], ["Y", 0.8144, 0.5161, 0.6527], ["O", 0.05, 0.0182, 0.9607], ["Y", 0.1281, 0.9714, 0.7642], ["O", 0.8141, 0.6848, 0.6293], ["O", 0.5754, 0.0693, 0.8336], ["O", 0.6129, 0.6671, 0.7274], ["Y", 0.5877, 0.6429, 0.8287], ["O", 0.7158, 0.7698, 0.9223], ["O", 0.4604, 0.4879, 0.6306], ["P", 0.1665, 0.6712, 0.9498], ["O", 0.5724, 0.8481, 0.8478], ["O", 0.4658, 0.3699, 0.7663], ["O", 0.1888, 0.8357, 0.6319], ["O", 0.6246, 0.8179, 0.6327], ["P", 0.6733, 0.0665, 0.7207], ["O", 0.1488, 0.792, 0.9623], ["O", 0.2075, 0.8387, 0.6898], ["O", 0.1864, 0.159, 0.9186], ["Y", 0.1445, 0.7461, 0.8745], ["O", 0.8564, 0.1999, 0.9583], ["O", 0.4856, 0.3998, 0.9146], ["Y", 0.7539, 0.863, 0.7601]]}, "structure_after_r2scan": {"lattice_angstrom": [[9.567, 5.524, 0.0], [-9.567, 5.524, 0.0], [0.0, 0.0, 47.377]], "sites_fractional": [["Ga", 0.9987, 0.5056, 0.5933], ["Ga", 0.1667, 0.8345, 0.5935], ["Ga", 0.0046, 0.9981, 0.5942], ["Ga", 0.1557, 0.3268, 0.5931], ["Ga", 0.3311, 0.6645, 0.5868], ["Ga", 0.3369, 0.17, 0.5929], ["Ga", 0.4933, 0.4983, 0.5937], ["Ga", 0.6632, 0.8314, 0.5903], ["Ga", 0.4967, 0.9964, 0.59], ["Ga", 0.6622, 0.337, 0.5917], ["Ga", 0.8311, 0.6716, 0.5914], ["Ga", 0.832, 0.1715, 0.5934], ["N", 0.1649, 0.6685, 0.578], ["N", 0.3331, 0.0004, 0.5787], ["N", 0.1662, 0.1667, 0.5796], ["N", 0.323, 0.4927, 0.5784], ["N", 0.501, 0.834, 0.5765], ["N", 0.4979, 0.336, 0.5779], ["N", 0.6606, 0.6658, 0.5783], ["N", 0.8339, 0.0021, 0.5811], ["N", 0.6643, 0.1666, 0.5796], ["N", 0.8319, 0.5031, 0.5788], ["N", 0.0015, 0.8335, 0.5783], ["N", 0.9953, 0.3363, 0.5791], ["Ga", 0.1649, 0.6671, 0.5372], ["Ga", 0.3325, 0.0, 0.5376], ["Ga", 0.1669, 0.1667, 0.5382], ["Ga", 0.3319, 0.4973, 0.5374], ["Ga", 0.5009, 0.8341, 0.5359], ["Ga", 0.4995, 0.3337, 0.5375], ["Ga", 0.6655, 0.6656, 0.5374], ["Ga", 0.8345, 0.0009, 0.5383], ["Ga", 0.6669, 0.1673, 0.5378], ["Ga", 0.8335, 0.5006, 0.5378], ["Ga", 0.0006, 0.8335, 0.5377], ["Ga", 1.0, 0.3345, 0.5379], ["N", 0.0, 0.5, 0.5239], ["N", 0.1667, 0.8333, 0.5239], ["N", 0.0, 0.0, 0.5239], ["N", 0.1667, 0.3333, 0.5239], ["N", 0.3333, 0.6667, 0.5239], ["N", 0.3333, 0.1667, 0.5239], ["N", 0.5, 0.5, 0.5239], ["N", 0.6667, 0.8333, 0.5239], ["N", 0.5, 0.0, 0.5239], ["N", 0.6667, 0.3333, 0.5239], ["N", 0.8333, 0.6667, 0.5239], ["N", 0.8333, 0.1667, 0.5239], ["Ga", 0.0, 0.5, 0.4826], ["Ga", 0.1667, 0.8333, 0.4826], ["Ga", 0.0, 0.0, 0.4826], ["Ga", 0.1667, 0.3333, 0.4826], ["Ga", 0.3333, 0.6667, 0.4826], ["Ga", 0.3333, 0.1667, 0.4826], ["Ga", 0.5, 0.5, 0.4826], ["Ga", 0.6667, 0.8333, 0.4826], ["Ga", 0.5, 0.0, 0.4826], ["Ga", 0.6667, 0.3333, 0.4826], ["Ga", 0.8333, 0.6667, 0.4826], ["Ga", 0.8333, 0.1667, 0.4826], ["N", 0.1667, 0.6667, 0.4691], ["N", 0.3333, 1.0, 0.4691], ["N", 0.1667, 0.1667, 0.4691], ["N", 0.3333, 0.5, 0.4691], ["N", 0.5, 0.8333, 0.4691], ["N", 0.5, 0.3333, 0.4691], ["N", 0.6667, 0.6667, 0.4691], ["N", 0.8333, 1.0, 0.4691], ["N", 0.6667, 0.1667, 0.4691], ["N", 0.8333, 0.5, 0.4691], ["N", 0.0, 0.8333, 0.4691], ["N", 1.0, 0.3333, 0.4691], ["Ga", 0.1667, 0.6667, 0.4278], ["Ga", 0.3333, 1.0, 0.4278], ["Ga", 0.1667, 0.1667, 0.4278], ["Ga", 0.3333, 0.5, 0.4278], ["Ga", 0.5, 0.8333, 0.4278], ["Ga", 0.5, 0.3333, 0.4278], ["Ga", 0.6667, 0.6667, 0.4278], ["Ga", 0.8333, 1.0, 0.4278], ["Ga", 0.6667, 0.1667, 0.4278], ["Ga", 0.8333, 0.5, 0.4278], ["Ga", 0.0, 0.8333, 0.4278], ["Ga", 1.0, 0.3333, 0.4278], ["N", 0.0, 0.5, 0.4142], ["N", 0.1667, 0.8333, 0.4142], ["N", 0.0, 0.0, 0.4142], ["N", 0.1667, 0.3333, 0.4142], ["N", 0.3333, 0.6667, 0.4142], ["N", 0.3333, 0.1667, 0.4142], ["N", 0.5, 0.5, 0.4142], ["N", 0.6667, 0.8333, 0.4142], ["N", 0.5, 0.0, 0.4142], ["N", 0.6667, 0.3333, 0.4142], ["N", 0.8333, 0.6667, 0.4142], ["N", 0.8333, 0.1667, 0.4142], ["Ga", 0.0, 0.5, 0.3729], ["Ga", 0.1667, 0.8333, 0.3729], ["Ga", 0.0, 0.0, 0.3729], ["Ga", 0.1667, 0.3333, 0.3729], ["Ga", 0.3333, 0.6667, 0.3729], ["Ga", 0.3333, 0.1667, 0.3729], ["Ga", 0.5, 0.5, 0.3729], ["Ga", 0.6667, 0.8333, 0.3729], ["Ga", 0.5, 0.0, 0.3729], ["Ga", 0.6667, 0.3333, 0.3729], ["Ga", 0.8333, 0.6667, 0.3729], ["Ga", 0.8333, 0.1667, 0.3729], ["N", 0.1667, 0.6667, 0.3594], ["N", 0.3333, 1.0, 0.3594], ["N", 0.1667, 0.1667, 0.3594], ["N", 0.3333, 0.5, 0.3594], ["N", 0.5, 0.8333, 0.3594], ["N", 0.5, 0.3333, 0.3594], ["N", 0.6667, 0.6667, 0.3594], ["N", 0.8333, 1.0, 0.3594], ["N", 0.6667, 0.1667, 0.3594], ["N", 0.8333, 0.5, 0.3594], ["N", 0.0, 0.8333, 0.3594], ["N", 1.0, 0.3333, 0.3594], ["H", 0.3333, 1.0, 0.3379], ["H", 0.1667, 0.1667, 0.3379], ["H", 0.3333, 0.5, 0.3379], ["H", 0.5, 0.8333, 0.3379], ["H", 0.6667, 0.6667, 0.3379], ["H", 0.6667, 0.1667, 0.3379], ["H", 0.8333, 0.5, 0.3379], ["H", 0.0, 0.8333, 0.3379], ["H", 1.0, 0.3333, 0.3379], ["Ga", 0.0051, 0.4998, 0.0007], ["Ga", 0.1696, 0.8326, 0.0015], ["Ga", 0.0017, 0.9973, 0.0007], ["Ga", 0.166, 0.3271, 0.0012], ["Ga", 0.3356, 0.6686, 0.9989], ["Ga", 0.3374, 0.169, 0.002], ["Ga", 0.5046, 0.5177, 0.0025], ["Ga", 0.656, 0.8089, 0.9998], ["Ga", 0.5086, 0.998, 0.9982], ["Ga", 0.6677, 0.3395, 0.9982], ["Ga", 0.8415, 0.6692, 0.0013], ["Ga", 0.8334, 0.1676, 0.9964], ["N", 0.1702, 0.6668, 0.0146], ["N", 0.3403, 0.0008, 0.0123], ["N", 0.1666, 0.1635, 0.0149], ["N", 0.3277, 0.4986, 0.013], ["N", 0.5011, 0.8295, 0.0136], ["N", 0.5003, 0.3418, 0.013], ["N", 0.6774, 0.6649, 0.0174], ["N", 0.828, 0.9927, 0.0098], ["N", 0.6696, 0.1707, 0.0124], ["N", 0.8391, 0.4998, 0.0132], ["N", 0.0075, 0.8373, 0.0146], ["N", 0.0012, 0.3302, 0.0128], ["Ga", 0.1672, 0.6664, 0.0551], ["Ga", 0.3349, 0.9997, 0.0543], ["Ga", 0.1665, 0.1662, 0.0555], ["Ga", 0.332, 0.5002, 0.0548], ["Ga", 0.4999, 0.833, 0.0546], ["Ga", 0.5012, 0.3352, 0.0545], ["Ga", 0.6685, 0.6672, 0.0568], ["Ga", 0.8317, 0.999, 0.0533], ["Ga", 0.6673, 0.1675, 0.0536], ["Ga", 0.8337, 0.4997, 0.0544], ["Ga", 0.0007, 0.8337, 0.0553], ["Ga", 0.9994, 0.3326, 0.0543], ["N", 0.0, 0.5, 0.0683], ["N", 0.1667, 0.8333, 0.0683], ["N", 0.0, 0.0, 0.0683], ["N", 0.1667, 0.3333, 0.0683], ["N", 0.3333, 0.6667, 0.0683], ["N", 0.3333, 0.1667, 0.0683], ["N", 0.5, 0.5, 0.0683], ["N", 0.6667, 0.8333, 0.0683], ["N", 0.5, 0.0, 0.0683], ["N", 0.6667, 0.3333, 0.0683], ["N", 0.8333, 0.6667, 0.0683], ["N", 0.8333, 0.1667, 0.0683], ["Ga", 0.0, 0.5, 0.1096], ["Ga", 0.1667, 0.8333, 0.1096], ["Ga", 0.0, 0.0, 0.1096], ["Ga", 0.1667, 0.3333, 0.1096], ["Ga", 0.3333, 0.6667, 0.1096], ["Ga", 0.3333, 0.1667, 0.1096], ["Ga", 0.5, 0.5, 0.1096], ["Ga", 0.6667, 0.8333, 0.1096], ["Ga", 0.5, 0.0, 0.1096], ["Ga", 0.6667, 0.3333, 0.1096], ["Ga", 0.8333, 0.6667, 0.1096], ["Ga", 0.8333, 0.1667, 0.1096], ["N", 0.1667, 0.6667, 0.1231], ["N", 0.3333, 1.0, 0.1231], ["N", 0.1667, 0.1667, 0.1231], ["N", 0.3333, 0.5, 0.1231], ["N", 0.5, 0.8333, 0.1231], ["N", 0.5, 0.3333, 0.1231], ["N", 0.6667, 0.6667, 0.1231], ["N", 0.8333, 1.0, 0.1231], ["N", 0.6667, 0.1667, 0.1231], ["N", 0.8333, 0.5, 0.1231], ["N", 0.0, 0.8333, 0.1231], ["N", 1.0, 0.3333, 0.1231], ["Ga", 0.1667, 0.6667, 0.1645], ["Ga", 0.3333, 1.0, 0.1645], ["Ga", 0.1667, 0.1667, 0.1645], ["Ga", 0.3333, 0.5, 0.1645], ["Ga", 0.5, 0.8333, 0.1645], ["Ga", 0.5, 0.3333, 0.1645], ["Ga", 0.6667, 0.6667, 0.1645], ["Ga", 0.8333, 1.0, 0.1645], ["Ga", 0.6667, 0.1667, 0.1645], ["Ga", 0.8333, 0.5, 0.1645], ["Ga", 0.0, 0.8333, 0.1645], ["Ga", 1.0, 0.3333, 0.1645], ["N", 0.0, 0.5, 0.178], ["N", 0.1667, 0.8333, 0.178], ["N", 0.0, 0.0, 0.178], ["N", 0.1667, 0.3333, 0.178], ["N", 0.3333, 0.6667, 0.178], ["N", 0.3333, 0.1667, 0.178], ["N", 0.5, 0.5, 0.178], ["N", 0.6667, 0.8333, 0.178], ["N", 0.5, 0.0, 0.178], ["N", 0.6667, 0.3333, 0.178], ["N", 0.8333, 0.6667, 0.178], ["N", 0.8333, 0.1667, 0.178], ["Ga", 0.0, 0.5, 0.2193], ["Ga", 0.1667, 0.8333, 0.2193], ["Ga", 0.0, 0.0, 0.2193], ["Ga", 0.1667, 0.3333, 0.2193], ["Ga", 0.3333, 0.6667, 0.2193], ["Ga", 0.3333, 0.1667, 0.2193], ["Ga", 0.5, 0.5, 0.2193], ["Ga", 0.6667, 0.8333, 0.2193], ["Ga", 0.5, 0.0, 0.2193], ["Ga", 0.6667, 0.3333, 0.2193], ["Ga", 0.8333, 0.6667, 0.2193], ["Ga", 0.8333, 0.1667, 0.2193], ["N", 0.1667, 0.6667, 0.2328], ["N", 0.3333, 1.0, 0.2328], ["N", 0.1667, 0.1667, 0.2328], ["N", 0.3333, 0.5, 0.2328], ["N", 0.5, 0.8333, 0.2328], ["N", 0.5, 0.3333, 0.2328], ["N", 0.6667, 0.6667, 0.2328], ["N", 0.8333, 1.0, 0.2328], ["N", 0.6667, 0.1667, 0.2328], ["N", 0.8333, 0.5, 0.2328], ["N", 0.0, 0.8333, 0.2328], ["N", 1.0, 0.3333, 0.2328], ["H", 0.3333, 1.0, 0.2543], ["H", 0.1667, 0.1667, 0.2543], ["H", 0.3333, 0.5, 0.2543], ["H", 0.5, 0.8333, 0.2543], ["H", 0.6667, 0.6667, 0.2543], ["H", 0.6667, 0.1667, 0.2543], ["H", 0.8333, 0.5, 0.2543], ["H", 0.0, 0.8333, 0.2543], ["H", 1.0, 0.3333, 0.2543], ["P", 0.8285, 0.467, 0.894], ["Y", 0.9646, 0.169, 0.8071], ["O", 0.8295, 0.1609, 0.724], ["O", 0.7352, 0.3502, 0.6838], ["P", 0.1822, 0.1594, 0.95], ["Y", 0.8312, 0.8482, 0.6575], ["O", 0.3889, 0.5756, 0.8055], ["O", 0.9774, 0.487, 0.7519], ["O", 0.6412, 0.669, 0.784], ["Y", 0.4009, 0.3435, 0.6627], ["O", 0.4206, 0.5352, 0.8641], ["Y", 0.7775, 0.0701, 0.8663], ["O", 0.2973, 0.1959, 0.8519], ["O", 0.818, 0.5774, 0.9116], ["O", 0.0076, 0.5376, 0.6317], ["O", 0.0618, 0.7874, 0.7341], ["O", 0.9153, 0.0853, 0.6686], ["O", 0.544, 0.654, 0.9717], ["Y", 0.237, 0.63, 0.8109], ["O", 0.3614, 0.8913, 0.8604], ["P", 0.0977, 0.4634, 0.7598], ["O", 0.4145, 0.8599, 0.8099], ["O", 0.3119, 0.1667, 0.9631], ["O", 0.5463, 0.9894, 0.961], ["O", 0.9988, 0.6213, 0.6908], ["O", 0.4911, 0.4405, 0.7067], ["O", 0.1518, 0.1515, 0.7943], ["O", 0.3588, 0.6989, 0.6254], ["O", 0.3929, 0.6856, 0.8997], ["Y", 0.5508, 0.8324, 0.928], ["O", 0.4261, 0.1678, 0.6843], ["O", 0.7591, 0.0317, 0.7896], ["O", 0.2223, 0.1321, 0.7306], ["O", 0.0789, 0.7661, 0.8301], ["P", 0.6397, 0.5688, 0.7119], ["O", 0.8708, 0.2542, 0.8389], ["O", 0.8754, 0.564, 0.8085], ["O", 0.934, 0.5354, 0.87], ["O", 0.0529, 0.5261, 0.9616], ["Y", 0.201, 0.019, 0.6608], ["O", 0.2345, 0.6016, 0.8573], ["O", 0.002, 0.3358, 0.6753], ["Y", 0.4376, 0.2228, 0.7307], ["O", 0.9506, 0.9915, 0.7434], ["O", 0.6404, 0.028, 0.9054], ["Y", 0.6334, 0.5461, 0.9405], ["O", 0.163, 0.2845, 0.9611], ["O", 0.6502, 0.3528, 0.9605], ["O", 0.7202, 0.5183, 0.7308], ["O", 0.6268, 0.0415, 0.6913], ["Y", 0.19, 0.6844, 0.6572], ["P", 0.4782, 0.9208, 0.8398], ["P", 0.9322, 0.7211, 0.8175], ["O", 0.6129, 0.1634, 0.7361], ["O", 0.148, 0.6741, 0.9185], ["P", 0.9643, 0.2234, 0.6521], ["O", 0.8396, 0.6976, 0.9643], ["O", 0.8338, 0.1963, 0.6336], ["O", 0.5689, 0.439, 0.8285], ["O", 0.0128, 0.9725, 0.6318], ["Y", 0.367, 0.2383, 0.8055], ["O", 0.3713, 0.0848, 0.7751], ["O", 0.9466, 0.1346, 0.8974], ["Y", 0.0253, 0.3082, 0.9236], ["O", 0.0763, 0.4067, 0.7905], ["O", 0.9466, 0.8047, 0.7906], ["Y", 0.4332, 0.5576, 0.7619], ["O", 0.3092, 0.695, 0.9596], ["O", 0.0619, 0.8825, 0.8909], ["O", 0.9936, 0.8504, 0.687], ["O", 0.5087, 0.9626, 0.6305], ["O", 0.6086, 0.9404, 0.7407], ["O", 0.205, 0.4317, 0.8952], ["Y", 0.6965, 0.4957, 0.7777], ["P", 0.064, 0.7769, 0.7028], ["O", 0.8624, 0.3706, 0.912], ["Y", 0.761, 0.3618, 0.8337], ["P", 0.3134, 0.5628, 0.8799], ["Y", 0.9235, 0.8259, 0.9275], ["O", 0.6619, 0.2925, 0.7925], ["O", 0.4405, 0.7861, 0.6711], ["Y", 0.8942, 0.3828, 0.711], ["O", 0.6615, 0.3447, 0.63], ["O", 0.2409, 0.6021, 0.7613], ["P", 0.4888, 0.8182, 0.6413], ["O", 0.9324, 0.0396, 0.8434], ["O", 0.088, 0.2744, 0.6312], ["Y", 0.5733, 0.0724, 0.7832], ["O", 0.6847, 0.364, 0.8798], ["O", 0.8249, 0.723, 0.8375], ["O", 0.1959, 0.2061, 0.677], ["O", 0.3564, 0.1673, 0.6309], ["Y", 0.5872, 0.1667, 0.66], ["O", 0.1106, 0.3688, 0.7375], ["O", 0.7135, 0.6258, 0.6835], ["Y", 0.0942, 0.081, 0.873], ["Y", 0.6694, 0.1849, 0.9364], ["Y", 0.471, 0.3631, 0.8731], ["Y", 0.0581, 0.1649, 0.7131], ["Y", 0.8183, 0.5207, 0.6536], ["O", 0.0469, 0.0205, 0.9607], ["Y", 0.1265, 0.9821, 0.7643], ["O", 0.8151, 0.6867, 0.6295], ["O", 0.5757, 0.0801, 0.8353], ["O", 0.6173, 0.6784, 0.7278], ["Y", 0.5893, 0.6543, 0.8295], ["O", 0.7125, 0.7761, 0.922], ["O", 0.4603, 0.4904, 0.6304], ["P", 0.1638, 0.6731, 0.9498], ["O", 0.5722, 0.8582, 0.8482], ["O", 0.4649, 0.3836, 0.767], ["O", 0.1904, 0.8412, 0.6319], ["O", 0.6271, 0.8221, 0.6323], ["P", 0.6674, 0.0717, 0.7218], ["O", 0.1448, 0.7923, 0.9626], ["O", 0.2129, 0.8474, 0.6898], ["O", 0.183, 0.1604, 0.9187], ["Y", 0.1413, 0.7533, 0.8747], ["O", 0.8534, 0.2047, 0.9585], ["O", 0.4785, 0.409, 0.9151], ["Y", 0.7545, 0.8761, 0.761]]}, "definitions": "The barrier for holes is the channel's valence edge less the insulator's, and that for electrons is the insulator's conduction edge less the channel's. By our own rule, the glass's valence edge passes over one filled level for every 20 anions, which in oxides usually puts it 0.2 to 0.7 eV under the highest, and with nitrogen can put it further. Its conduction edge passes over up to as many empty levels that are spread over fewer than ten atoms.", "run_times": ["r²SCAN and HSE06 on the channel's crystal (4 atoms): 11 s on 16 vCPUs (Intel Xeon).", "melt, quench and vibrations of the glass with PET-MAD, 6 runs (101 atoms): 1,452 to 2,289 s each on 4 vCPUs (AMD EPYC).", "r²SCAN relaxation of the glass in the DFT code, 6 runs (101 atoms): 129 to 437 s each on 16 vCPUs (AMD EPYC).", "levels of the glass in the DFT code, once with HSE06 and twice with dielectric-dependent PBE0, 6 runs (101 atoms): 184 to 382 s each on 16 vCPUs (AMD EPYC).", "melt and quench of the insulator on the channel with PET-MAD, 10 runs (289 atoms): 930 to 1,934 s each on 16 vCPUs (AMD EPYC, Intel Xeon).", "r²SCAN relaxation of the stack in the DFT code, 10 runs (379 atoms): 433 to 1,016 s each on 16 vCPUs (AMD EPYC, Intel Xeon)."]}